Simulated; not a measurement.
{"formula": "C2H8CoMoN2O4", "space_group": "P2_1/c", "property": "orbital make-up of the electronic states", "method": {"name": "r²SCAN+rVV10, with Löwdin's projections of the states", "program": "our DFT code", "known_error": "In our tests on 61 crystals, our DFT code and VASP agreed within 0.05 eV on a centre and 1 point on a share nine times in ten, but another choice of orbitals often changes a share by 10 to 60% of itself, and typically moves a centre by 0.1 eV, or by 0.3 for an early metal's d and 0.7 for a metal's p."}, "notes": ["Our DFT code projects the states on free atoms' orbitals, made orthogonal by Löwdin's method, and our own script averages over energy, so counts and shares are approximate.", "A shell's centre is the mean energy of the middle 80% of its filled states, over all its element's atoms, and its marks are the means around their 10% and 90% points. Its count includes its share of the bonds, so a formally empty shell has one too.", "Energies are from the valence-band top, and states are counted down to −12 eV. A shell may have gaps between its marks, so its centre is a mean and needn't be a level. Weight in a distant band can pull a mark far out, and the centre too.", "The shares of the highest filled and the lowest empty state are means over any states that are degenerate with them. Those within 0.3 eV can differ, since a flatter band nearby can outweigh that state.", "The rest of the states lies in shells that aren't named, such as most elements' outer s, or in no orbital, as between the atoms. Most metals' empty p shells aren't projected on, so their neighbours' counts and shares take in part of that weight.", "The remaining notes are on the crystal's structure and ground state.", "Without a U, the gap in r²SCAN+rVV10 of a compound with moments on an open d shell can be several times too narrow.", "r²SCAN+rVV10 can choose the wrong magnetic order, or give one to a crystal that really has none."], "caution": "Some of these results are doubtful; see the notes after them.", "structure": {"cell": {"a": 10.19, "b": 9.518, "c": 7.089, "beta": 106.93}, "sites": [["N", "4e", 0.1638, 0.049, 0.2604], ["N", "4e", 0.3282, 0.691, 0.8045], ["H", "4e", -0.0059, 0.5946, 0.6788], ["H", "4e", 0.1073, 0.5931, 0.5283], ["H", "4e", 0.1293, 0.1308, 0.1667], ["H", "4e", 0.1391, 0.6943, 0.2507], ["H", "4e", 0.1415, 0.0731, 0.3884], ["H", "4e", 0.1794, 0.6897, 0.9538], ["H", "4e", 0.3452, 0.7388, 0.6859], ["H", "4e", 0.3942, 0.7382, 0.924], ["Co", "4e", 0.377, 0.025, 0.3127], ["Mo", "4e", 0.3413, 0.1026, 0.7923], ["C", "4e", 0.1012, 0.5856, 0.679], ["C", "4e", 0.184, 0.703, 0.8028], ["O", "4e", 0.1693, 0.1337, 0.6689], ["O", "4e", 0.3548, 0.0093, 0.0143], ["O", "4e", 0.4115, 0.0064, 0.624], ["O", "4e", 0.424, 0.2324, 0.346]], "relaxed_in": "r²SCAN+rVV10", "starting_structure": "a measured one from the Crystallography Open Database"}, "values": {"filled_shells": {"N 2p": {"electrons_per_atom": 4.1, "centre_eV": -6.32, "lower_mark_eV": -9.5, "upper_mark_eV": -2.5}, "H 1s": {"electrons_per_atom": 0.6, "centre_eV": -7.04, "lower_mark_eV": -10.9, "upper_mark_eV": -3.9}, "Co 3d": {"electrons_per_atom": 7.2, "centre_eV": -1.99, "lower_mark_eV": -5.1, "upper_mark_eV": -0.2}, "Mo 4d": {"electrons_per_atom": 3.5, "centre_eV": -5.64, "lower_mark_eV": -6.7, "upper_mark_eV": -3.8}, "C 2p": {"electrons_per_atom": 2.9, "centre_eV": -6.58, "lower_mark_eV": -9.6, "upper_mark_eV": -4.0}, "O 2p": {"electrons_per_atom": 4.8, "centre_eV": -4.15, "lower_mark_eV": -6.3, "upper_mark_eV": -2.4}}, "shares_within_0.3_eV_of_the_valence_band_top_percent": {"Co 3d": 89, "O 2p": 8, "Mo 4d": 2, "N 2p": 1, "the rest": 1}, "shares_within_0.3_eV_of_the_conduction_band_bottom_percent": {"Co 3d": 86, "Mo 4d": 7, "O 2p": 4, "the rest": 2}, "shares_of_the_highest_filled_state_percent": {"Co 3d": 86, "O 2p": 12, "Mo 4d": 1, "the rest": 1}, "shares_of_the_lowest_empty_state_percent": {"Co 3d": 78, "Mo 4d": 13, "O 2p": 6, "H 1s": 1, "the rest": 3}, "other_spins_edge_below_the_valence_band_top_eV": 0.4, "other_spins_edge_above_the_conduction_band_bottom_eV": 0.7, "top_and_bottom_have_opposite_spins": false}, "ground_state": {"method": "r²SCAN+rVV10", "program": "our DFT code", "energy_above_hull_meV_per_atom": 78, "magnetic_order": "ferromagnetic", "kind_of_order_is_decided_in_this_method": false}, "notes_on_the_results": {"notes": ["What a shell has below the lowest energy that is counted, as in the 2s bands of N, O and F, is left out, so its count can be short. That limit may run through a band here, so the marks and centres of H 1s may depend on it.", "The remaining notes are on the crystal's structure and ground state.", "Its volume ends 5% smaller than in the measured structure from which it began. The calculation leaves out thermal and zero-point expansion.", "The magnetic order is undecided, since the lowest states are too close to rank with confidence.", "The gap depends on the order: in r²SCAN+rVV10 and on the same k-points, another state, with opposed spins and no net moment, has a gap that is 0.11 eV wider."]}, "run_times": {"this_property": ["Our DFT code, r²SCAN+rVV10 single point with density of states (72 atoms, 36 k-points, 288-point k-mesh for the density of states, spin-polarised): 18 min on 16 vCPUs (AMD EPYC)."]}}